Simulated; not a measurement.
{"formula": "Ba2Au3ZnGe4", "space_group": "P-4m2", "property": "Mössbauer parameters", "of": {"nucleus": "197Au"}, "method": {"name": "r²SCAN", "program": "dft", "known_error": "Those of linear gold(I) were 11 to 38% too small, and those of square-planar gold(III) up to 1.9 mm/s off, most of all where the measured one is near zero."}, "notes": ["Spin–orbit coupling is left out, which can move the gradients at and beside Au. In our tests it moved some heavy elements' by next to nothing, and Bi's in Bi₂Se₃ by over half.", "The line was fitted to shifts from −1.47 to +2.45 mm/s, so one outside that range may be further off."], "structure": {"cell": {"a": 4.569, "c": 10.776}, "sites": [["Ba", "2g", 0, 0.5, 0.2491], ["Au", "1a", 0, 0, 0], ["Au", "2g", 0, 0.5, 0.6251], ["Zn", "1b", 0.5, 0.5, 0], ["Ge", "1c", 0.5, 0.5, 0.5], ["Ge", "1d", 0, 0, 0.5], ["Ge", "2g", 0, 0.5, 0.8715]], "relaxed_in": "r²SCAN", "starting_structure": "a calculated one from the Alexandria database"}, "values": {"sites": {"Au1": {"isomer_shift_mm_per_s": null, "quadrupole_splitting_mm_per_s": -0.62, "Vzz_1e21_V_per_m2": -5.88, "asymmetry": 0, "Vzz_axis": "along c"}, "Au2": {"isomer_shift_mm_per_s": null, "quadrupole_splitting_mm_per_s": -0.5, "Vzz_1e21_V_per_m2": -4.73, "asymmetry": 0.04, "Vzz_axis": "along c (towards a neighbouring Ge)"}}}, "ground_state": {"method": "r²SCAN", "program": "dft", "energy_above_hull_meV_per_atom": 20, "magnetic_order": "none"}, "notes_on_the_results": {"notes": ["The parameters are for atoms at rest. Velocities are for the γ ray of 77.3 keV. The splitting has the sign of eQVzz, for the ground level's tabulated quadrupole moment Q of +547 mb (Stone, IAEA, INDC(NDS)-0833, 2021). A site's number counts its element's sites in the structure's order.", "At Au1 the isomer shift comes out as +2.69 mm/s.", "At Au2 the isomer shift comes out as +3.66 mm/s.", "By Löwdin's projections in the DFT code, Au1's d orbitals hold 9.61 electrons, and dxy + dx²−y² − (dxz + dyz)/2 − dz² is +0.01, with z along the axis of Vzz; Au2's d orbitals hold 9.54 electrons, and dxy + dx²−y² − (dxz + dyz)/2 − dz² is −0.02, with z along the axis of Vzz. These counts move charge from anions to cations, so they compare only between sites with like neighbours, and to about 0.03 electron. A positive imbalance makes Vzz more positive, but uneven p orbitals, which aren't counted, often outweigh it.", "The isomer shift is against a source in Pt, from the density at the nucleus by a straight line that is fitted to the measured shifts of 12 sites. It misses those by nearly a fifth of their range, so the shift isn't given as a value."]}, "run_times": {"this_property": ["r²SCAN single point with electric field gradients (10 atoms, 1,690 k-points): 2.0 min on 4 vCPUs (Intel Xeon).", "r²SCAN single point with electric field gradients on a coarser k-mesh as a check (10 atoms, 784 k-points): 39 s on 4 vCPUs (Intel Xeon).", "r²SCAN single point (10 atoms, 384 k-points): 45 s on 4 vCPUs (AMD EPYC).", "Together these used 14 vCPU-minutes."]}}